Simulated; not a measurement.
{"formula": "Ba2CePtO6", "space_group": "Fm-3m", "property": "infrared spectrum", "method": {"name": "r²SCAN, from the harmonic vibrations at Γ and the Born charges", "program": "dft", "known_error": "In our tests of r²SCAN on 200 measured infrared and Raman lines of 41 crystals, half of the frequencies were within 1.6% and nine in ten within 7%, soft ones worst, but no intensity was compared with a measurement."}, "notes": ["By symmetry, the optical modes are A1g + Eg + 2T2g, seen in Raman spectra alone; 4T1u, seen in infrared spectra alone; and T1g + T2u, seen in neither.", "Only a few kinds of bond are examined in naming a mode's motion, so it may also stretch others.", "The lines are at their harmonic, transverse frequencies. Stability away from Γ wasn't calculated. Intensities are areas, averaged over directions and for a mole of the formula as it's written. A relative one has the largest as 100, and is null where symmetry forbids the line. Only the main shares of the kinetic energy are given.", "The values leave out spin–orbit coupling.", "The remaining notes are on the crystal's structure and ground state.", "In our tests on compounds of Rh, Ir, Pd, Pt or Au with oxygen or a halogen, the gap in r²SCAN was typically 30 to 50% narrower than HSE06's, which may itself be too wide.", "With spin–orbit coupling a gap in r²SCAN is usually too narrow, so it needn't be nearer the real one than the gap without."], "structure": {"cell": {"a": 8.437}, "sites": [["Ba", "8c", 0.25, 0.25, 0.25], ["Ce", "4a", 0, 0, 0], ["Pt", "4b", 0.5, 0.5, 0.5], ["O", "24e", 0.2615, 0, 0]], "relaxed_in": "r²SCAN", "starting_structure": "a measured one from the Crystallography Open Database"}, "values": {"infrared_active_lines": 4, "strongest_line_cm-1": 547, "its_intensity_km_per_mol": 8243, "total_intensity_km_per_mol": 11088, "highest_polar_longitudinal_frequency_cm-1": 683, "lines": [{"frequency_cm-1": 52, "symmetry": "T1g", "relative_intensity": null, "raman_active": false, "kinetic_energy": "O 100%"}, {"frequency_cm-1": 98, "symmetry": "T2g", "relative_intensity": null, "raman_active": true, "kinetic_energy": "Ba 99%"}, {"frequency_cm-1": 99, "symmetry": "T1u", "relative_intensity": 8, "raman_active": false, "kinetic_energy": "Ba 60%, Pt 22%"}, {"frequency_cm-1": 216, "symmetry": "T1u", "relative_intensity": 12, "raman_active": false, "kinetic_energy": "Ce 72%, Pt 21%"}, {"frequency_cm-1": 280, "symmetry": "T2u", "relative_intensity": null, "raman_active": false, "kinetic_energy": "O 100%"}, {"frequency_cm-1": 320, "symmetry": "T2g", "relative_intensity": null, "raman_active": true, "kinetic_energy": "O 99%"}, {"frequency_cm-1": 326, "symmetry": "T1u", "relative_intensity": 14, "raman_active": false, "kinetic_energy": "O 77%, Pt 23%"}, {"frequency_cm-1": 547, "symmetry": "T1u", "relative_intensity": 100, "raman_active": false, "kinetic_energy": "O 92%", "motion": "stretches Pt–O"}, {"frequency_cm-1": 648, "symmetry": "Eg", "relative_intensity": null, "raman_active": true, "kinetic_energy": "O 100%", "motion": "stretches Pt–O"}, {"frequency_cm-1": 722, "symmetry": "A1g", "relative_intensity": null, "raman_active": true, "kinetic_energy": "O 100%", "motion": "stretches Pt–O"}]}, "ground_state": {"method": "r²SCAN", "program": "dft", "energy_above_hull_meV_per_atom": 0, "magnetic_order": "none"}, "notes_on_the_results": {"notes": ["The Born charges, as means over directions and each element's atoms, are 2.76 for Ba, 6.47 for Ce, 3.32 for Pt and −2.55 for O. A line's dipole needn't follow from the mean Born charges, since their principal values run from −4.72 to −1.46 for O. A flat surface's strongest phonon polariton, at which the permittivity is −1, lies at 665 cm⁻¹."]}, "run_times": {"this_property": ["r²SCAN DFPT Γ-point phonons, permittivity and Born charges with their ground state (10 atoms, 5×5×5 k-mesh, 6×6×6 k-mesh for the field's response in a reduced basis, 10×10×10 k-mesh for the sum of the electric susceptibility): 94 s on 16 vCPUs (AMD EPYC)."]}}